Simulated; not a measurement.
{"formula": "Ba2Rh2In3", "space_group": "C2/m", "property": "optical response and colour of a metal", "method": {"name": "r²SCAN", "program": "dft", "known_error": "In our tests on 21 metals, its reflectance near 633 nm missed the measured one by 4 percentage points in the median, but by 19 to 28 in copper, TiN and AuAl₂, and in an earlier test by 38 in VN."}, "notes": ["The spectrum is that of independent particles, without local fields or spin–orbit coupling. The free electrons' damping isn't calculated, but taken as 0.1 eV. The transitions between bands are smeared by 0.1 eV, and their lifetimes, which would smooth peaks and dips, are left out.", "A reflectance is a flat surface's at normal incidence, and the colour is that of its mirror reflection in daylight. They and ε are means over polarisations. The film is free-standing and has that mean ε, and the sunlight is AM1.5G. The sphere is far smaller than the wavelength, and a value for a range is a mean over photon energy.", "The lowest plasmon is taken as the first energy at which ε₁ rises through zero with an ε₂ under 2, or under 5 if that zero is sharp. The strongest peak of energy loss can lie far higher. Over 8 eV ε₁ often grazes zero, so the plasmon can be many eV wide, and another zero could have counted. Its energy hasn't been tested against measurement."], "values": {"unscreened_plasma_energy_of_free_electrons_eV": 2.87, "least_unscreened_plasma_energy_over_polarisations_eV": 2.26, "polarisation_of_plasmon_and_onset": "in the direction in which the crystal conducts best", "lowest_plasmon_eV": 10.37, "interband_onset_eV": null, "reflectance_percent": {"450 nm": 50, "550 nm": 48, "633 nm": 48, "650 nm": 50}, "permittivity_at_633_nm": {"ε1": 0.12, "ε2": 14}, "interband_ε2": {"0.5 eV": 57, "0.75 eV": 46, "1 eV": 35, "1.25 eV": 21, "1.5 eV": 16, "2 eV": 14, "3 eV": 10, "5 eV": 5.2}, "colour_CIELAB": {"L*": 75, "a*": 0, "b*": -2, "C*": 2}, "sunlight_absorbed_by_an_opaque_piece_percent": 45, "daylight_through_a_10_nm_film_percent": 30, "width_of_hyperbolic_range_eV": 0.0, "absorption_of_a_small_sphere_in_water_um2_per_um3": {"400 to 700 nm": 19, "700 to 1350 nm": 6.7}, "mean_interband_ε2_from_800_to_2500_nm": 34}, "structure": {"cell": {"a": 11.587, "b": 4.377, "c": 8.278, "beta": 118.2}, "sites": [["Ba", "4i", 0.3603, 0, 0.2335], ["Rh", "4i", 0.3826, 0, 0.7914], ["In", "2a", 0, 0, 0], ["In", "4i", 0.1492, 0, 0.4385]], "relaxed_in": "r²SCAN", "starting_structure": "a calculated one from the Alexandria database"}, "ground_state": {"method": "r²SCAN", "program": "dft", "energy_above_hull_meV_per_atom": 12, "magnetic_order": "none"}, "notes_on_the_results": {"notes": ["The free electrons' plasma energy is 2.87 eV (3.5 along b, 2.7 at 9° from c and 2.3 nearly perpendicular to the bc plane). The plasmon is given for light polarised in the direction in which the crystal conducts best. With the transitions between bands, the lowest plasmon lies at 10.37 eV, where that polarisation's ε₁ rises through zero and ε₂, with the free electrons' part, is 0.97.", "For light polarised in the direction in which the crystal conducts best, the ε₂ of the transitions between bands is already over 1 at 0.3 eV, the lowest energy that is looked at, so no onset is given. A clear window, in which it stays under 1 just above the plasmon, is looked for only where the plasmon lies under 5 eV.", "At 633 nm, by axis, ε is −4.5 + 15i along b, 0.21 + 11i at 13° from a and 4.6 + 16i at 41° from c. Depending on the polarisation, the reflectance runs from 43 to 56%, a contrast of 13 points.", "The absorption of a small sphere of it in water has no strong, clear peak between 0.5 and 5 eV, but rises to 81 μm² per μm³ by 5 eV. The sphere's plasmon needs ε₁ near −3.5 and a small ε₂.", "From 0.3 eV, the lowest energy that is looked at, to 3.69 eV, ε₁ is negative for one polarisation and positive for another, and that is the widest of several such stretches. But to count as hyperbolic it has to be larger in size than ε₂ in both, and no such range is 0.05 eV wide. Within that stretch it comes nearest at 1.60 eV, where ε is −8.6 + 16i along b and 8.1 + 17i at 48° from c."]}, "run_times": {"this_property": ["r²SCAN single point with independent-particle optics (7 atoms, 384 k-points, 96-point k-mesh for the optics, 120 bands, k·p interpolation between the k-points): 87 s on 4 vCPUs (AMD EPYC)."]}}